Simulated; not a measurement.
{"formula": "Ca2NiIrSn4", "space_group": "Amm2", "property": "optical response and colour of a metal", "method": {"name": "r²SCAN", "program": "dft", "known_error": "In our tests on 21 metals, its reflectance near 633 nm missed the measured one by 4 percentage points in the median, but by 19 to 28 in copper, TiN and AuAl₂, and in an earlier test by 38 in VN."}, "notes": ["The spectrum is that of independent particles, without local fields or spin–orbit coupling. The free electrons' damping isn't calculated, but taken as 0.1 eV. The transitions between bands are smeared by 0.1 eV, and their lifetimes, which would smooth peaks and dips, are left out.", "A reflectance is a flat surface's at normal incidence, and the colour is that of its mirror reflection in daylight. They and ε are means over polarisations. The film is free-standing and has that mean ε, and the sunlight is AM1.5G. The sphere is far smaller than the wavelength, and a value for a range is a mean over photon energy.", "The lowest plasmon is taken as the first energy at which ε₁ rises through zero with an ε₂ under 2, or under 5 if that zero is sharp. The strongest peak of energy loss can lie far higher. Over 8 eV ε₁ often grazes zero, so the plasmon can be many eV wide, and another zero could have counted. Its energy hasn't been tested against measurement."], "structure": {"cell": {"a": 7.447, "b": 4.292, "c": 10.977}, "sites": [["Ca", "2a", 0, 0, 0], ["Ca", "2b", 0.5, 0, 0.1293], ["Ni", "2a", 0, 0, 0.2739], ["Ir", "2b", 0.5, 0, 0.8534], ["Sn", "4c", 0.1985, 0, 0.7086], ["Sn", "4c", 0.2913, 0, 0.4141]], "relaxed_in": "r²SCAN", "starting_structure": "a calculated one from the Open Quantum Materials Database"}, "values": {"unscreened_plasma_energy_of_free_electrons_eV": 4.07, "least_unscreened_plasma_energy_over_polarisations_eV": 3.62, "polarisation_of_plasmon_and_onset": "along a", "lowest_plasmon_eV": 13.61, "interband_onset_eV": null, "reflectance_percent": {"450 nm": 48, "550 nm": 46, "633 nm": 49, "650 nm": 50}, "permittivity_at_633_nm": {"ε1": 1.1, "ε2": 16}, "interband_ε2": {"0.5 eV": 45, "0.75 eV": 29, "1 eV": 22, "1.25 eV": 24, "1.5 eV": 19, "2 eV": 15, "3 eV": 14, "5 eV": 8.5}, "colour_CIELAB": {"L*": 74, "a*": 1, "b*": -1, "C*": 1}, "sunlight_absorbed_by_an_opaque_piece_percent": 46, "daylight_through_a_10_nm_film_percent": 29, "width_of_hyperbolic_range_eV": 0.0, "absorption_of_a_small_sphere_in_water_um2_per_um3": {"400 to 700 nm": 16, "700 to 1350 nm": 6.8}, "mean_interband_ε2_from_800_to_2500_nm": 25}, "ground_state": {"method": "r²SCAN", "program": "dft", "energy_above_hull_meV_per_atom": 11, "magnetic_order": "none"}, "notes_on_the_results": {"notes": ["The free electrons' plasma energy is 4.07 eV (4.3 along a, 4.3 along b and 3.6 along c). The plasmon is given for light polarised along a, where the crystal conducts best. That polarisation's ε₁ first rises through zero at 1.46 eV, but with an ε₂ of 16 that is too damped to count as a plasmon. The lowest zero that is sharp, or has little loss, is the plasmon at 13.61 eV.", "For light polarised along a, the ε₂ of the transitions between bands is already over 1 at 0.3 eV, the lowest energy that is looked at, so no onset is given. A clear window, in which it stays under 1 just above the plasmon, is looked for only where the plasmon lies under 5 eV.", "At 633 nm, by axis, ε is 3.2 + 17i along a, 2.9 + 13i along b and −2.9 + 17i along c. Depending on the polarisation, it reflects 48% along a, 43% along b and 55% along c, a contrast of 11 points by the unrounded values.", "The absorption of a small sphere of it in water has no strong, clear peak between 0.5 and 5 eV, but rises to 61 μm² per μm³ by 5 eV. The sphere's plasmon needs ε₁ near −3.5 and a small ε₂.", "From 1.46 eV to 4.04 eV, ε₁ is negative for one polarisation and positive for another, and that is the widest of several such stretches. But to count as hyperbolic it has to be larger in size than ε₂ in both, and no such range is 0.05 eV wide. Within that stretch it comes nearest at 1.88 eV, where ε is 3.7 + 17i along a, 2.1 + 14i along b and −3.8 + 19i along c."]}, "run_times": {"this_property": ["r²SCAN single point with independent-particle optics (8 atoms, 320 k-points, 80-point k-mesh for the optics, 127 bands, k·p interpolation between the k-points): 88 s on 4 vCPUs (AMD EPYC)."]}}